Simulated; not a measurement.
{"material": "amorphous SiO₂/largely crystalline HfO₂ with an oxide layer of 50% La and 50% Li", "family": "dipole layers between amorphous silica and largely crystalline hafnia", "design": {"dopant": "La", "codopant": "Li", "share": 50}, "added_cations_1e14_per_cm2": {"La": 3.63, "Li": 3.63}, "method": "Learned potentials made this structure. NEP89 quenched the two films, and PET-MAD relaxed them, and then, with every mass set to 25 u, melted the middle of the stack at 5000 K, held it at 3200 K for 4.5 ps, cooled it to 1400 K in 9 ps and then to 100 K, and relaxed it. r²SCAN at 500 eV (PAW, Γ point, dipole correction) then relaxed it for up to 12 steps, towards 0.12 eV/Å. Atoms tagged 0 stayed where the potentials put them, and those tagged 2 moved as one body. The undoped stacks' and crystalline oxides' values were calculated beforehand in the DFT code, with the same PAW files. A threshold shift is the vacuum step of a blank, which is the same stack with a layer of HfO₂, less this stack's.", "check_against_measurements": "This method missed its check: for six elements, differences between mean shifts were 0.32 V off, where 0.25 was allowed and predicting no change gives 0.44. That supports a large change's direction, and not its size. The other quantities are unchecked. No measured shift was compared for Li.", "limits": "There is no silicon channel, gate metal or fixed charge, and the layer was put at the interface by hand. The potentials have no explicit long-range electrostatics. PET-MAD's energies favour large dipoles more than r²SCAN's do, so it probably exaggerates differences between layers. The slab's free faces can set its gap. The melt's height is fixed by an assumed volume for each oxide, which the added thickness mostly repeats.", "note": "This is one small glass. Its step scatters from glass to glass by 0.6 to 1.2 V, depending on the layer, so only the mean of many is a prediction. A state's shares are as the DFT code divides it among the atoms, and another division would give other shares.", "zero_of_the_shifts": "The blank only adds HfO₂ to HfO₂, which should shift nothing, yet its vacuum step lies 0.26 ± 0.05 V from that of the stack with no layer, for an unknown cause. So the zero of these shifts is unsure by about that much, and those from the blank were mostly more negative than the measured ones.", "threshold_shift_of_all_cells_V": {"mean": -0.989, "standard_error": 0.079, "cells": 128, "mean_from_the_stack_with_no_layer": -0.724}, "r2SCAN": {"vacuum_step_hafnia_less_silica_eV": -0.992, "slab_gap_eV": 4.343, "highest_filled_state_shares": {"Si": 0.0, "O": 0.95, "Hf": 0.04, "Li": 0.01, "La": 0.01}, "lowest_empty_state_shares": {"Si": 0.0, "O": 0.42, "Hf": 0.56, "Li": 0.0, "La": 0.02}, "threshold_shift_V": 0.141, "largest_force_left_eV_per_angstrom": 0.103, "dopants": {"La": {"effective_coordination_number": 5.29, "oxygen_bond_angstrom": 2.429, "share_of_its_oxygens_on_Si": 0.39, "share_of_its_oxygens_on_Hf": 0.72}, "Li": {"effective_coordination_number": 3.02, "oxygen_bond_angstrom": 1.961, "share_of_its_oxygens_on_Si": 0.31, "share_of_its_oxygens_on_Hf": 0.77}}, "Si_O_Si_bridges": 43, "oxygens_on_one_Si": 10, "O_O_bonds": 0}, "structure_from_the_learned_potentials": {"cell_angstrom": [10.5, 10.5, 29.0], "elements": "Si O Si O O O O O O Si O O O O Si Si O Si O Si O O O O Si O Si Si O O Si O O Si Si Si O O O Si O Si O O O Si Si Si Si O O O O O O O O O O O Si Si O O Si O O Si O O O O O O O Hf Hf O O Hf O O O Hf O O Hf O Hf O O Hf O Hf O O Hf Hf O O Hf O O Hf O O O O Hf Hf Hf O O O O O Hf O Hf O O O O O O O O Hf Hf O O O Hf Hf Hf O O O O O O Hf Hf O O Li O La Li Li La La O O O O La O Li O", "tags": "0001010000110101000111100111100111110110010100100001100100011101111000111121211111212121212121111122121121212222111221222221121112212212122212221111111111111111", "positions_angstrom": [[9.522, 5.212, 6.697], [1.116, 10.161, 7.907], [8.882, 2.516, 6.69], [0.076, 0.738, 12.388], [2.77, 6.05, 5.864], [7.348, 3.961, 12.683], [8.828, 3.955, 5.913], [6.67, 3.954, 9.263], [2.35, 8.626, 5.982], [1.227, 9.735, 6.317], [9.123, 5.873, 12.604], [4.053, 8.036, 14.693], [7.623, 1.512, 6.423], [4.183, 8.352, 10.276], [9.323, 7.994, 6.636], [3.477, 4.464, 9.452], [2.025, 3.406, 5.602], [4.542, 7.228, 9.147], [2.175, 1.933, 7.652], [4.296, 9.983, 10.428], [8.575, 0.382, 10.844], [0.597, 1.376, 9.916], [2.37, 4.458, 10.629], [5.944, 7.46, 8.328], [6.15, 8.318, 6.948], [4.042, 0.073, 11.897], [0.052, 6.654, 12.245], [9.829, 8.073, 9.744], [3.117, 0.318, 9.54], [8.635, 5.38, 8.064], [1.447, 2.0, 6.195], [6.013, 10.027, 10.195], [5.768, 1.988, 13.891], [6.863, 2.395, 12.783], [8.802, 4.391, 12.084], [2.49, 4.636, 12.297], [1.71, 0.561, 5.474], [4.294, 3.084, 9.799], [8.188, 1.501, 13.233], [3.375, 7.465, 6.432], [9.518, 6.581, 5.854], [9.809, 1.887, 13.294], [7.717, 8.217, 6.529], [4.466, 5.733, 9.708], [3.365, 7.484, 8.058], [2.111, 4.739, 6.578], [10.212, 0.34, 10.858], [8.258, 4.146, 9.039], [6.875, 0.624, 7.589], [3.033, 4.495, 7.873], [9.944, 7.774, 8.142], [9.909, 3.322, 12.553], [3.838, 5.464, 12.692], [5.924, 9.937, 7.041], [8.842, 2.826, 8.288], [8.247, 8.412, 10.119], [4.935, 7.755, 5.977], [0.576, 4.932, 7.076], [10.242, 9.147, 5.948], [0.138, 9.389, 10.298], [7.615, 9.911, 9.93], [5.848, 2.647, 9.747], [5.98, 1.523, 8.581], [10.449, 6.864, 10.608], [0.065, 0.058, 17.012], [8.893, 4.349, 10.48], [10.462, 1.984, 14.73], [1.67, 0.915, 8.805], [10.326, 1.927, 6.318], [8.086, 10.448, 8.434], [1.238, 5.635, 12.639], [9.406, 9.667, 16.258], [8.284, 0.897, 19.868], [1.575, 10.496, 16.448], [1.397, 4.684, 23.521], [7.486, 9.746, 17.335], [8.402, 6.129, 21.991], [10.443, 10.09, 18.594], [8.343, 8.604, 18.879], [10.462, 8.188, 19.386], [10.301, 6.921, 17.962], [1.492, 1.18, 19.924], [6.645, 2.293, 21.515], [10.067, 1.779, 19.337], [1.39, 2.24, 23.458], [3.342, 4.692, 18.776], [3.146, 3.536, 23.097], [10.113, 1.621, 17.3], [6.647, 3.543, 23.102], [1.177, 6.187, 19.912], [4.9, 9.934, 23.518], [2.66, 2.917, 19.49], [10.144, 7.536, 21.5], [3.033, 6.804, 19.287], [0.77, 3.555, 19.213], [2.043, 8.561, 19.067], [7.752, 5.348, 16.18], [5.76, 2.375, 16.048], [6.65, 10.263, 21.704], [8.403, 9.941, 23.516], [6.744, 2.199, 19.324], [3.15, 5.007, 21.706], [5.835, 3.425, 17.963], [6.793, 7.334, 19.33], [10.146, 10.262, 21.694], [6.841, 1.132, 17.484], [3.145, 2.286, 21.51], [10.462, 8.008, 13.065], [4.9, 0.877, 21.996], [10.15, 8.79, 23.084], [1.398, 0.874, 21.983], [10.139, 2.29, 21.504], [8.587, 6.88, 15.327], [2.885, 2.046, 17.799], [8.47, 6.175, 19.905], [8.398, 2.248, 23.467], [4.9, 6.125, 21.994], [6.76, 9.37, 15.555], [3.151, 8.788, 23.088], [6.66, 7.541, 21.509], [3.153, 7.534, 21.505], [3.152, 10.259, 21.697], [4.894, 4.686, 23.526], [3.791, 6.871, 17.441], [4.335, 0.833, 15.864], [1.399, 7.493, 23.453], [5.856, 8.806, 18.16], [9.876, 5.028, 18.891], [4.997, 6.63, 13.804], [8.41, 7.497, 23.466], [6.649, 5.014, 21.712], [8.605, 3.346, 19.256], [8.398, 0.881, 21.989], [1.399, 6.12, 21.987], [4.748, 5.084, 17.309], [4.893, 2.243, 23.471], [4.202, 3.688, 15.938], [4.905, 7.494, 23.464], [8.399, 4.691, 23.522], [10.149, 5.007, 21.702], [4.957, 6.51, 19.916], [6.655, 8.791, 23.094], [10.145, 3.537, 23.093], [1.401, 9.934, 23.508], [6.684, 5.992, 17.802], [9.271, 2.829, 16.124], [2.481, 3.185, 13.023], [8.4, 8.565, 13.892], [3.11, 1.842, 11.761], [10.081, 7.495, 16.26], [4.991, 9.978, 13.985], [3.436, 10.345, 18.138], [6.298, 2.138, 11.238], [4.927, 1.268, 19.792], [9.428, 4.637, 17.01], [5.746, 5.86, 15.477], [2.271, 2.204, 15.46], [7.411, 3.453, 15.579], [5.114, 7.846, 16.454], [6.269, 7.951, 13.082]]}, "structure_after_r2SCAN": {"cell_angstrom": [10.5, 10.5, 29.0], "elements": "Si O Si O O O O O O Si O O O O Si Si O Si O Si O O O O Si O Si Si O O Si O O Si Si Si O O O Si O Si O O O Si Si Si Si O O O O O O O O O O O Si Si O O Si O O Si O O O O O O O Hf Hf O O Hf O O O Hf O O Hf O Hf O O Hf O Hf O O Hf Hf O O Hf O O Hf O O O O Hf Hf Hf O O O O O Hf O Hf O O O O O O O O Hf Hf O O O Hf Hf Hf O O O O O O Hf Hf O O Li O La Li Li La La O O O O La O Li O", "tags": "0001010000110101000111100111100111110110010100100001100100011101111000111121211111212121212121111122121121212222111221222221121112212212122212221111111111111111", "positions_angstrom": [[9.522, 5.212, 6.697], [1.116, 10.161, 7.907], [8.882, 2.516, 6.69], [0.031, 0.745, 12.376], [2.77, 6.05, 5.864], [7.301, 3.988, 12.607], [8.828, 3.955, 5.913], [6.67, 3.954, 9.263], [2.35, 8.626, 5.982], [1.227, 9.735, 6.317], [9.095, 5.892, 12.574], [3.927, 8.047, 14.542], [7.623, 1.512, 6.423], [4.17, 8.355, 10.265], [9.323, 7.994, 6.636], [3.466, 4.475, 9.443], [2.025, 3.406, 5.602], [4.542, 7.228, 9.147], [2.175, 1.933, 7.652], [4.293, 9.987, 10.38], [8.561, 0.369, 10.833], [0.59, 1.372, 9.909], [2.308, 4.485, 10.561], [5.944, 7.46, 8.328], [6.15, 8.318, 6.948], [4.035, 0.132, 11.818], [0.024, 6.675, 12.23], [9.829, 8.072, 9.739], [3.126, 0.307, 9.477], [8.635, 5.38, 8.064], [1.447, 2.0, 6.195], [6.008, 10.009, 10.151], [5.689, 2.024, 13.8], [6.82, 2.422, 12.735], [8.77, 4.417, 12.048], [2.437, 4.652, 12.222], [1.71, 0.561, 5.474], [4.282, 3.097, 9.805], [8.134, 1.524, 13.186], [3.375, 7.465, 6.432], [9.518, 6.581, 5.854], [9.749, 1.907, 13.244], [7.717, 8.217, 6.529], [4.469, 5.732, 9.698], [3.365, 7.484, 8.058], [2.111, 4.739, 6.578], [10.2, 0.339, 10.845], [8.258, 4.146, 9.039], [6.875, 0.624, 7.589], [3.033, 4.495, 7.873], [9.944, 7.774, 8.142], [9.866, 3.34, 12.513], [3.805, 5.456, 12.561], [5.924, 9.937, 7.041], [8.842, 2.826, 8.288], [8.243, 8.402, 10.107], [4.935, 7.755, 5.977], [0.576, 4.932, 7.076], [10.242, 9.147, 5.948], [0.134, 9.39, 10.291], [7.609, 9.898, 9.917], [5.838, 2.656, 9.732], [5.98, 1.523, 8.581], [10.45, 6.864, 10.592], [-0.096, 0.124, 16.859], [8.91, 4.375, 10.455], [10.369, 2.025, 14.686], [1.67, 0.915, 8.805], [10.326, 1.927, 6.318], [8.086, 10.448, 8.434], [1.209, 5.657, 12.623], [9.264, 9.726, 16.091], [8.116, 0.956, 19.698], [1.417, 10.569, 16.315], [1.224, 4.765, 23.352], [7.352, 9.834, 17.216], [8.229, 6.21, 21.822], [10.289, 10.14, 18.434], [8.192, 8.648, 18.708], [10.289, 8.234, 19.209], [10.156, 6.978, 17.781], [1.333, 1.251, 19.752], [6.472, 2.374, 21.346], [9.904, 1.846, 19.179], [1.217, 2.321, 23.29], [3.15, 4.766, 18.589], [2.973, 3.617, 22.929], [9.89, 1.664, 17.163], [6.474, 3.624, 22.933], [0.992, 6.255, 19.744], [4.727, 10.015, 23.349], [2.508, 2.985, 19.322], [9.971, 7.617, 21.332], [2.862, 6.85, 19.108], [0.614, 3.615, 19.029], [1.885, 8.615, 18.894], [7.62, 5.414, 16.045], [5.625, 2.442, 15.926], [6.477, 10.344, 21.536], [8.23, 10.022, 23.347], [6.591, 2.281, 19.171], [2.977, 5.088, 21.537], [5.682, 3.518, 17.837], [6.628, 7.406, 19.168], [9.974, 10.343, 21.525], [6.687, 1.215, 17.347], [2.972, 2.367, 21.341], [10.416, 8.04, 13.027], [4.727, 0.958, 21.827], [9.977, 8.871, 22.915], [1.225, 0.955, 21.814], [9.966, 2.371, 21.335], [8.488, 6.926, 15.196], [2.738, 2.122, 17.644], [8.314, 6.26, 19.74], [8.225, 2.329, 23.298], [4.727, 6.206, 21.826], [6.636, 9.428, 15.444], [2.978, 8.869, 22.919], [6.487, 7.622, 21.34], [2.981, 7.615, 21.336], [2.979, 10.34, 21.528], [4.721, 4.767, 23.357], [3.65, 6.95, 17.281], [4.2, 0.896, 15.738], [1.226, 7.574, 23.285], [5.708, 8.902, 18.019], [9.723, 5.09, 18.754], [4.913, 6.679, 13.66], [8.237, 7.578, 23.297], [6.476, 5.094, 21.543], [8.435, 3.42, 19.127], [8.225, 0.962, 21.82], [1.226, 6.201, 21.818], [4.608, 5.158, 17.165], [4.72, 2.324, 23.303], [4.083, 3.763, 15.792], [4.732, 7.575, 23.295], [8.226, 4.772, 23.354], [9.976, 5.088, 21.533], [4.79, 6.563, 19.742], [6.482, 8.872, 22.925], [9.972, 3.618, 22.925], [1.228, 10.015, 23.34], [6.536, 6.076, 17.649], [9.118, 2.91, 16.003], [2.427, 3.197, 12.926], [8.312, 8.63, 13.796], [3.238, 1.923, 11.699], [10.023, 7.542, 16.074], [4.865, 10.012, 13.92], [3.264, 10.398, 18.02], [6.29, 2.116, 11.198], [4.748, 1.353, 19.638], [9.274, 4.681, 16.884], [5.63, 5.916, 15.334], [2.167, 2.264, 15.319], [7.272, 3.517, 15.451], [4.998, 7.904, 16.313], [6.184, 8.007, 12.964]]}, "run_times": ["melt and quench of 2 cells with the learned potential PET-MAD, 64 runs (160 atoms): 3,018 to 5,734 s each on 4 vCPUs (AMD EPYC, Intel Xeon).", "r²SCAN relaxation, 128 runs (160 atoms): 147 to 932 s each on 16 vCPUs (AMD EPYC, Intel Xeon).", "HSE06 single point, 4 runs (160 atoms): 391 to 880 s each on 16 vCPUs (AMD EPYC, Intel Xeon)."]}